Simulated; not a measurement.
{"formula": "Tl2Zn2Si8O19", "space_group": "C2", "property": "electric field gradients and quadrupole couplings", "method": {"name": "r²SCAN", "program": "dft", "known_error": "In our tests on 74 crystals, 83 quadrupole couplings of various elements lay typically 10% from the measured ones, and within 25% four times in five, though small ones can be far off."}, "notes": ["The gradients are for atoms at rest. Vzz is the tensor's principal value of largest size. A coupling is the size of eQVzz/h, for the isotope's tabulated quadrupole moment Q (Stone, IAEA, INDC(NDS)-0833, 2021). A site's number counts its element's sites in the structure's order.", "Spin–orbit coupling is left out, which can move the gradients at and beside Tl. In our tests it moved some heavy elements' by next to nothing, and Bi's in Bi₂Se₃ by over half.", "We haven't compared a gradient at Tl with measurement, so the known error doesn't cover it.", "The remaining notes are on the crystal's structure and ground state.", "The gap in r²SCAN is typically 20 to 30% too narrow, by our tests.", "With spin–orbit coupling a gap in r²SCAN is usually too narrow, so it needn't be nearer the real one than the gap without."], "values": {"sites": {"Tl": {"Vzz_1e21_V_per_m2": -4.66, "asymmetry": 0.48}, "Zn": {"Vzz_1e21_V_per_m2": -5.23, "asymmetry": 0.63, "Vzz_axis": "at 18° to its shortest bond (to O)", "isotope": "67Zn", "quadrupole_coupling_size_MHz": 15.4, "highest_NQR_line_MHz": 4.35}, "Si1": {"Vzz_1e21_V_per_m2": -1.05, "asymmetry": 0.2}, "Si2": {"Vzz_1e21_V_per_m2": -2.77, "asymmetry": 0.65}, "Si3": {"Vzz_1e21_V_per_m2": -1.35, "asymmetry": 0.32}, "Si4": {"Vzz_1e21_V_per_m2": -3.2, "asymmetry": 0.1}, "O1": {"Vzz_1e21_V_per_m2": 8.75, "asymmetry": 0.12, "isotope": "17O", "quadrupole_coupling_size_MHz": 5.42, "highest_NQR_line_MHz": 1.62}, "O2": {"Vzz_1e21_V_per_m2": 8.84, "asymmetry": 0.21, "isotope": "17O", "quadrupole_coupling_size_MHz": 5.47, "highest_NQR_line_MHz": 1.63}, "O3": {"Vzz_1e21_V_per_m2": 9.41, "asymmetry": 0.13, "isotope": "17O", "quadrupole_coupling_size_MHz": 5.83, "highest_NQR_line_MHz": 1.74}, "O4": {"Vzz_1e21_V_per_m2": 9.53, "asymmetry": 0.05, "isotope": "17O", "quadrupole_coupling_size_MHz": 5.9, "highest_NQR_line_MHz": 1.77}, "O5": {"Vzz_1e21_V_per_m2": 5.22, "asymmetry": 0.54, "isotope": "17O", "quadrupole_coupling_size_MHz": 3.23, "highest_NQR_line_MHz": 0.923}, "O6": {"Vzz_1e21_V_per_m2": 9.25, "asymmetry": 0.05, "isotope": "17O", "quadrupole_coupling_size_MHz": 5.72, "highest_NQR_line_MHz": 1.72}, "O7": {"Vzz_1e21_V_per_m2": 8.85, "asymmetry": 0.21, "isotope": "17O", "quadrupole_coupling_size_MHz": 5.48, "highest_NQR_line_MHz": 1.63}, "O8": {"Vzz_1e21_V_per_m2": -5.82, "asymmetry": 0.59, "isotope": "17O", "quadrupole_coupling_size_MHz": 3.6, "highest_NQR_line_MHz": 1.02}, "O9": {"Vzz_1e21_V_per_m2": 9.39, "asymmetry": 0.11, "isotope": "17O", "quadrupole_coupling_size_MHz": 5.81, "highest_NQR_line_MHz": 1.74}, "O10": {"Vzz_1e21_V_per_m2": 6.33, "asymmetry": 0.45, "isotope": "17O", "quadrupole_coupling_size_MHz": 3.92, "highest_NQR_line_MHz": 1.13}}}, "structure": {"cell": {"a": 13.837, "b": 5.104, "c": 12.533, "beta": 107.26}, "sites": [["Tl", "4c", 0.1278, 0, 0.1469], ["Zn", "4c", 0.2015, 0.0215, 0.9105], ["Si", "4c", -0.0004, 0.6664, 0.3323], ["Si", "4c", 0.0726, 0.5176, 0.9229], ["Si", "4c", 0.1266, 0.1761, 0.4292], ["Si", "4c", 0.2019, 0.9319, 0.6578], ["O", "2a", 0, 0.6052, 0], ["O", "4c", 0.0131, 0.64, 0.7999], ["O", "4c", 0.038, 0.3926, 0.3938], ["O", "4c", 0.083, 0.8933, 0.3784], ["O", "4c", 0.0836, 0.2067, 0.9215], ["O", "4c", 0.1052, 0.7412, 0.6458], ["O", "4c", 0.1689, 0.16, 0.5632], ["O", "4c", 0.1811, 0.6676, 0.9676], ["O", "4c", 0.2147, 0.2485, 0.3747], ["O", "4c", 0.246, 0.0454, 0.781]], "relaxed_in": "r²SCAN", "starting_structure": "a guess, made by putting other elements into another crystal's structure, and relaxing or resizing it with learned potentials"}, "ground_state": {"method": "r²SCAN", "program": "dft", "energy_above_hull_meV_per_atom": 4, "magnetic_order": "none"}, "run_times": {"this_property": ["r²SCAN single point with electric field gradients (31 atoms, 96 k-points): 17 s on 16 vCPUs (Intel Xeon)."]}}